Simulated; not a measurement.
{"formula": "Sr4Au3In", "space_group": "Pmm2", "property": "orbital make-up of the electronic states", "method": {"name": "r²SCAN, with Löwdin's projections of the states", "program": "our DFT code", "known_error": "In our tests on 61 crystals, our DFT code and VASP agreed within 0.05 eV on a centre and 1 point on a share nine times in ten, but another choice of orbitals often changes a share by 10 to 60% of itself, and typically moves a centre by 0.1 eV, or by 0.3 for an early metal's d and 0.7 for a metal's p."}, "notes": ["Our DFT code projects the states on free atoms' orbitals, made orthogonal by Löwdin's method, and our own script averages over energy, so counts and shares are approximate.", "A shell's centre is the mean energy of the middle 80% of its filled states, over all its element's atoms, and its marks are the means around their 10% and 90% points. Its count includes its share of the bonds, so a formally empty shell has one too.", "Energies are from the Fermi level, and states are counted down to −12 eV, or −17 for In 5s and In 5p. A shell may have gaps between its marks, so its centre is a mean and needn't be a level. Weight in a distant band can pull a mark far out, and the centre too.", "Densities of states are of both spins, and are converged to about 5%, except beside narrow peaks and in dips. Those at the Fermi level are averaged over about 0.1 eV, so beside a steep edge they take in its tail.", "The rest of the states lies in shells that aren't named, such as most elements' outer s, or in no orbital, as between the atoms. Most metals' empty p shells aren't projected on, so their neighbours' counts and shares take in part of that weight.", "The empty d shell of Sr is projected on for the shares, and not for the counts.", "The d shell of Sr is wide enough to take in part of the neighbours' states, so its weight at the Fermi level can be too high.", "These states are calculated without spin–orbit coupling, which would split Au 5d and In 5p."], "values": {"filled_shells": {"Au 5d": {"electrons_per_atom": 9.8, "centre_eV": -4.66, "lower_mark_eV": -5.4, "upper_mark_eV": -4.0}, "In 5s": {"electrons_per_atom": 1.7, "centre_eV": -5.34, "lower_mark_eV": -6.8, "upper_mark_eV": -2.3}, "In 5p": {"electrons_per_atom": 3.0, "centre_eV": -1.46, "lower_mark_eV": -4.3, "upper_mark_eV": -0.2}}, "states_at_the_fermi_level_per_eV_per_atom": 0.62, "mean_states_per_eV_per_atom_in_ranges_from_the_fermi_level": {"−1.5 to 0 eV": 0.43, "−0.3 to 0 eV": 0.5, "0 to 0.3 eV": 0.75, "0 to 1.5 eV": 0.72}, "shares_at_the_fermi_level_percent": {"Sr 4d": 50, "In 5p": 20, "Au 5d": 2, "the rest": 27}, "states_at_the_fermi_level_per_eV_per_atom_of_its_element": {"Sr 4d": 0.62, "Au 5d": 0.038, "In 5s": 0.023, "In 5p": 1.01}}, "structure": {"cell": {"a": 4.324, "b": 4.835, "c": 11.839}, "sites": [["Sr", "1a", 0, 0, 0], ["Sr", "1b", 0, 0.5, 0.2935], ["Sr", "1c", 0.5, 0, 0.5056], ["Sr", "1d", 0.5, 0.5, 0.7747], ["Au", "1a", 0, 0, 0.7164], ["Au", "1b", 0, 0.5, 0.5677], ["Au", "1c", 0.5, 0, 0.2164], ["In", "1d", 0.5, 0.5, 0.0753]], "relaxed_in": "r²SCAN", "starting_structure": "a calculated one from the Alexandria database"}, "ground_state": {"method": "r²SCAN", "program": "our DFT code", "energy_above_hull_meV_per_atom": 41, "magnetic_order": "none"}, "notes_on_the_results": {"notes": ["Within 1.5 eV of the Fermi level the density of states, per eV and atom and averaged over about 0.1 eV, is highest (0.88) at +0.45 eV. Within 1.5 eV of the Fermi level it is lowest (0.25) at the lower end of that range."]}, "run_times": {"this_property": ["Our DFT code, r²SCAN single point with density of states, 2 runs (8 atoms, 192 k-points, 1,260-point k-mesh for the density of states): 51 to 55 s each on 16 vCPUs (AMD EPYC).", "Of these, the runs added for the analysis of the shells (methods run: r²SCAN) used 14 vCPU-minutes.", "Of these, the runs added for the analysis of the Fermi level (methods run: r²SCAN) used 15 vCPU-minutes.", "A calculation may also rest on runs that weren't added for it."]}}